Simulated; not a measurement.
{"formula": "PbCdZnCl6", "space_group": "P-31c", "property": "orbital make-up of the electronic states", "method": {"name": "r²SCAN+rVV10, with Löwdin's projections of the states", "program": "our DFT code", "known_error": "In our tests on 61 crystals, our DFT code and VASP agreed within 0.05 eV on a centre and 1 point on a share nine times in ten, but another choice of orbitals often changes a share by 10 to 60% of itself, and typically moves a centre by 0.1 eV, or by 0.3 for an early metal's d and 0.7 for a metal's p."}, "notes": ["Our DFT code projects the states on free atoms' orbitals, made orthogonal by Löwdin's method, and our own script averages over energy, so counts and shares are approximate.", "A shell's centre is the mean energy of the middle 80% of its filled states, over all its element's atoms, and its marks are the means around their 10% and 90% points. Its count includes its share of the bonds, so a formally empty shell has one too.", "In our tests against measurement (in arXiv:1505.05245 and arXiv:2007.11150), r²SCAN put the d states of Zn and Cd 1.6 to 3.2 eV too high.", "Energies are from the valence-band top, and states are counted down to −17 eV. A shell may have gaps between its marks, so its centre is a mean and needn't be a level. Weight in a distant band can pull a mark far out, and the centre too.", "The shares of the highest filled and the lowest empty state are means over any states that are degenerate with them. Those within 0.3 eV can differ, since a flatter band nearby can outweigh that state.", "These states are calculated without spin–orbit coupling, which would split Pb 6p.", "The remaining notes are on the crystal's structure and ground state.", "Without spin–orbit coupling, the gap in r²SCAN+rVV10 of a halide of Tl or Pb is typically about 10% too narrow.", "With spin–orbit coupling a gap in r²SCAN+rVV10 is usually too narrow, so it needn't be nearer the real one than the gap without."], "caution": "Some of these results are doubtful; see the notes after them.", "structure": {"cell": {"a": 6.56, "c": 12.267}, "sites": [["Pb", "2b", 0, 0, 0], ["Cd", "2c", "1/3", "2/3", 0.25], ["Zn", "2d", "2/3", "1/3", 0.25], ["Cl", "12i", 0.0185, 0.372, 0.6336]], "relaxed_in": "r²SCAN+rVV10", "starting_structure": "a calculated one from the Alexandria database"}, "values": {"filled_shells": {"Pb 6s": {"electrons_per_atom": 2.0, "centre_eV": -5.96, "lower_mark_eV": -7.9, "upper_mark_eV": -0.5}, "Pb 6p": {"electrons_per_atom": 1.2, "centre_eV": null, "lower_mark_eV": null, "upper_mark_eV": -1.5}, "Cd 4d": {"electrons_per_atom": 10.0, "centre_eV": -6.96, "lower_mark_eV": -7.2, "upper_mark_eV": -6.3}, "Zn 3d": {"electrons_per_atom": 10.0, "centre_eV": -5.37, "lower_mark_eV": -5.5, "upper_mark_eV": -4.5}, "Cl 3p": {"electrons_per_atom": 5.6, "centre_eV": -1.93, "lower_mark_eV": -4.1, "upper_mark_eV": -0.8}}, "shares_within_0.3_eV_of_the_valence_band_top_percent": {"Cl 3p": 80, "Pb 6s": 16, "Zn 3d": 2, "Cd 4d": 1, "the rest": 1}, "shares_within_0.3_eV_of_the_conduction_band_bottom_percent": {"Pb 6p": 46, "Cl 3p": 13, "the rest": 41}, "shares_of_the_highest_filled_state_percent": {"Cl 3p": 79, "Pb 6s": 18, "Zn 3d": 2, "Cd 4d": 1, "the rest": 1}, "shares_of_the_lowest_empty_state_percent": {"Pb 6p": 44, "Cl 3p": 12, "the rest": 44}}, "ground_state": {"method": "r²SCAN+rVV10", "program": "our DFT code", "energy_above_hull_meV_per_atom": 38, "magnetic_order": "none"}, "notes_on_the_results": {"notes": ["Part of Pb 6p lies far down, among the s bands, which pull its lower mark down to −14.4 eV, and can pull its centre too, which comes out at −4.76 eV, so neither is given as a value.", "The rest of the states lies in shells that aren't named, such as most elements' outer s, or in no orbital, as between the atoms. At the conduction-band bottom it is so large that the named shells are a poor description. Most metals' empty p shells aren't projected on, so their neighbours' counts and shares take in part of that weight."]}, "run_times": {"this_property": ["Our DFT code, r²SCAN+rVV10 single point with density of states (18 atoms, 75 k-points, 500-point k-mesh for the density of states): 31 s on 16 vCPUs (Intel Xeon)."]}}